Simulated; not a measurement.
{"title": "The residual resistivity of TiSi2 (C54) with Al on sites of Si, 6.2 for each 100 of all its sites, which is 9% of its Si sites", "composition, at.%": {"Ti": 33.3, "Si": 60.5, "Al": 6.2}, "the perfect crystal": "TiSi2 (C54), Fddd (70)", "series": ["The residual resistivity of TiSi2 (C54) with Al on sites of Si", "The residual resistivity of TiSi2 (C54) with defects, about 6 for each 100 of all the crystal's sites", "The residual resistivity of silicides with Al on sites of Si, about 6 for each 100 of all the crystal's sites"], "method": "The Kubo–Greenwood formula, summed by our own script on the levels and velocities of plane-wave PAW DFT in VASP 6.6.1, in r²SCAN, PBEsol and LDA, all on structures that PBEsol relaxed at 400 eV on 2×2×2 k-points. Each method has one self-consistent run on each cell, on 8 other inequivalent k-points, at 400 eV, with a Gaussian smearing of 0.1 eV and the PBE PAW datasets Al, Si and Ti_pv. The runs have no spin, and no moments were tried. A periodic cell conducts perfectly by itself, so each one's conductivity, as a mean over directions, was summed with an added scattering rate η of 0.1 to 0.5 eV (a Lorentzian's half width), and fitted to 1/(ρ + aη) + cη. The result is the cells' mean ρ, and the extrapolation is our own. The atoms are at rest, so it leaves out phonons, as well as grain boundaries, surfaces, spin–orbit coupling and localisation beyond the cell.", "structures found by": "Three supercells of different shapes each had 70 Ti and 140 Si sites. In each, 13 random Si atoms were replaced by Al. Each cell was shaken and relaxed on the learned potential PET-MAD, and PBEsol then relaxed its atoms and its cell. The disorder is frozen in, and wasn't annealed. We didn't calculate whether the crystal would hold so much, or would hold it in this form, so a real film may instead have other defects, clusters or a second phase.", "our tests": "We compared about 680 of our results with about 3 defects for each 100 sites, in PBEsol, with the dilute limit by another method and program, which they needn't match exactly. In hosts with ample carriers, about 530 defects with no spin gave a median of 0.99 times that limit, with four fifths between 0.78 and 1.22 times, and all between 0.3 and 2.5. Another 70 weak scatterers, whose limit is under 5 µΩ·cm, gave 0.8 to 2.3 times, and 34 that were run with spin 0.2 to 1.9. In semimetals and other hosts with few carriers, 46 gave 0.1 to 3.3 times. That leaves out the cases that we call unresolved and ten whose guests lay in another place, and no larger amount was compared. The functionals share these errors, so their spread is no bound on them.", "lab check": "This method narrowly passed its lab check on crystals. r²SCAN (or PBEsol, for three with moments) was off by a factor of 1.32 on average, where our limit for passing is 1.35, against the measured residual resistivities of 21 crystals with 2 to 26% of vacancies or solutes. It gave 0.6 to 1.3 times the measured value, but 3.5 times for one nitride whose perfect crystal is unstable. It put in the right order all ten pairs that differ only in amount, and whose measured values differ by over 20%. None had interstitials or exchanged atoms, and none was of NiAl, TiN, Ru, Mo, Rh or Ir.", "results": {"r²SCAN": {"the residual resistivity, in µΩ·cm": 16.1, "the same from each cell alone, µΩ·cm": [13.5, 17.6, 17.2], "the same from η of 0.2 to 0.6 eV, µΩ·cm": 18.6, "the same for the perfect crystal, which should give zero, µΩ·cm": 1.1, "states at the Fermi level, per eV and atom": 0.4, "the perfect crystal's states there": 0.36}, "PBEsol": {"the residual resistivity, in µΩ·cm": 16.3, "the same from each cell alone, µΩ·cm": [13.8, 17.8, 17.3], "the same from η of 0.2 to 0.6 eV, µΩ·cm": 19.2, "the same for the perfect crystal, which should give zero, µΩ·cm": 1.4, "states at the Fermi level, per eV and atom": 0.43, "the perfect crystal's states there": 0.39}, "LDA": {"the residual resistivity, in µΩ·cm": 16.5, "the same from each cell alone, µΩ·cm": [13.9, 18.1, 17.5], "the same from η of 0.2 to 0.6 eV, µΩ·cm": 19.5, "the same for the perfect crystal, which should give zero, µΩ·cm": 1.4, "states at the Fermi level, per eV and atom": 0.44, "the perfect crystal's states there": 0.4}}, "the methods' range, as % of their mean": 2, "the resistivity over the number of defects for each 100 of all the sites, µΩ·cm": {"r²SCAN": 2.6, "PBEsol": 2.6, "LDA": 2.7}, "each element's rough share of the states at the Fermi level within the atoms' spheres, in r²SCAN, %": {"Ti": 83, "Si": 15, "Al": 2}, "the relaxed cells, in PBEsol": {"density, g/cm³": 4.1, "the perfect crystal's density, g/cm³": 4.18, "swelling over the perfect crystal with as many sites, % by volume (unsure by 0.5 points or more)": 1.8, "the largest principal strain of any cell against the perfect crystal, at equal volumes, % (unsure by up to 2 points)": 0.2, "rms move of the atoms from their sites, Å": 0.05, "shortest and typical distance from an atom of the first element to the nearest of the second, Å": {"Al–Al": [2.62, 3.13], "Al–Ti": [2.57, 2.6], "Al–Si": [2.53, 2.56], "Ti–Ti": [3.03, 3.14], "Ti–Si": [2.49, 2.53], "Si–Si": [2.49, 2.52]}}, "the first cell": {"vectors, Å": [[-4.782, -12.309, 4.27], [4.794, 4.115, 12.857], [-11.97, 8.217, 4.284]], "atoms, Å": [["Al", -3.61, -8.89, 6.39], ["Al", -3.59, -0.67, 6.4], ["Al", 0.01, 1.36, 8.58], ["Al", -6.01, 3.42, 6.45], ["Al", -7.2, -1.31, 12.82], ["Al", -4.77, -1.36, 17.14], ["Al", -7.16, 5.46, 8.59], ["Al", -10.76, -3.4, 10.68], ["Al", -10.75, -0.63, 10.71], ["Al", -8.36, 0.67, 10.74], ["Al", -5.99, 7.5, 10.72], ["Al", -4.78, 1.41, 17.11], ["Al", -13.15, -0.67, 15.0], ["Si", -15.56, -3.4, 10.71], ["Si", -14.36, -2.68, 12.85], ["Si", -2.39, -5.43, 8.56], ["Si", -3.59, -3.38, 6.41], ["Si", -2.4, -2.72, 8.54], ["Si", -2.34, 2.75, 8.59], ["Si", -1.23, 0.68, 6.42], ["Si", -1.16, 3.39, 6.44], ["Si", -4.77, -5.41, 12.83], ["Si", -3.54, -7.5, 10.7], ["Si", -3.58, -4.8, 10.7], ["Si", -2.36, -6.87, 12.83], ["Si", -2.39, -1.33, 12.85], ["Si", -1.19, -3.36, 10.7], ["Si", -1.17, -0.66, 10.71], ["Si", 0.0, -2.74, 12.84], ["Si", 0.02, 2.77, 12.86], ["Si", 1.22, 0.71, 10.74], ["Si", 1.2, 3.39, 10.69], ["Si", 2.41, 1.35, 12.85], ["Si", -2.39, -5.43, 17.11], ["Si", -1.19, -7.49, 15.01], ["Si", -1.21, -4.8, 14.96], ["Si", -4.78, -10.93, 4.3], ["Si", -4.79, -5.44, 4.27], ["Si", 1.2, -3.38, 14.97], ["Si", 1.21, -0.69, 15.0], ["Si", -2.42, -6.88, 4.29], ["Si", -2.38, -1.36, 4.26], ["Si", -1.19, -3.4, 2.14], ["Si", -1.2, -0.71, 2.14], ["Si", -11.96, 5.46, 8.56], ["Si", -4.8, -9.57, 8.56], ["Si", -5.95, 0.69, 6.38], ["Si", -4.77, 1.36, 8.52], ["Si", -9.61, -5.45, 12.79], ["Si", -3.61, 4.8, 6.43], ["Si", -8.4, -4.82, 10.69], ["Si", -2.39, 5.45, 8.55], ["Si", -5.98, -3.38, 10.7], ["Si", -5.99, -0.67, 10.65], ["Si", -4.81, -2.72, 12.83], ["Si", -4.78, 2.78, 12.85], ["Si", -3.58, 0.72, 10.7], ["Si", -3.56, 3.41, 10.73], ["Si", -2.37, 1.35, 12.84], ["Si", -2.39, 6.89, 12.84], ["Si", -1.19, 4.83, 10.71], ["Si", -5.97, -4.81, 14.97], ["Si", 0.02, 5.44, 12.84], ["Si", -3.6, -3.35, 14.98], ["Si", -3.59, -0.65, 14.99], ["Si", -2.41, -2.73, 17.14], ["Si", -7.21, -1.35, 4.24], ["Si", -1.18, 0.72, 14.98], ["Si", -1.19, 3.41, 14.97], ["Si", -4.77, -2.72, 4.28], ["Si", -4.79, 2.75, 4.26], ["Si", -3.59, 0.7, 2.12], ["Si", -8.37, -8.92, 6.42], ["Si", -2.41, 1.32, 4.3], ["Si", -7.16, -5.46, 8.58], ["Si", -5.95, -7.52, 6.4], ["Si", -5.98, -4.82, 6.43], ["Si", -4.76, -6.89, 8.54], ["Si", -4.8, -1.35, 8.57], ["Si", -8.35, 4.78, 6.41], ["Si", -13.12, -4.81, 10.71], ["Si", -11.96, -1.35, 12.83], ["Si", -9.56, -2.69, 12.83], ["Si", -9.56, 2.75, 12.84], ["Si", -8.35, 3.46, 10.71], ["Si", -7.15, 1.39, 12.89], ["Si", -7.17, 6.86, 12.9], ["Si", -5.97, 4.8, 10.75], ["Si", -4.79, 5.51, 12.84], ["Si", -9.56, -1.31, 17.15], ["Si", -8.39, -3.39, 14.96], ["Si", -8.37, -0.69, 15.03], ["Si", -7.15, -2.72, 17.12], ["Si", -7.15, 2.77, 17.14], ["Si", -5.98, 0.64, 14.97], ["Si", -5.95, 3.39, 15.01], ["Si", -9.57, 2.8, 4.28], ["Si", -3.57, 4.83, 14.98], ["Si", -3.58, 7.51, 14.99], ["Si", -7.16, 1.39, 4.29], ["Si", -11.95, -5.41, 8.54], ["Si", -10.74, -7.47, 6.38], ["Si", -10.77, -4.75, 6.41], ["Si", -9.57, -6.89, 8.56], ["Si", -9.57, -1.38, 8.56], ["Si", -8.38, -3.45, 6.39], ["Si", -8.41, -0.73, 6.38], ["Si", -7.17, -2.77, 8.51], ["Si", -7.22, 2.7, 8.61], ["Si", -13.17, 0.69, 10.69], ["Si", -1.2, -4.81, 6.42], ["Si", -11.98, 1.32, 12.86], ["Si", 0.01, -1.36, 8.58], ["Si", -10.77, 4.85, 10.72], ["Si", -10.78, 7.55, 10.73], ["Si", -9.57, 5.45, 12.89], ["Si", 2.36, 2.73, 8.59], ["Si", -8.36, 8.91, 10.72], ["Si", -7.18, 9.58, 12.84], ["Si", 0.0, -5.42, 12.85], ["Si", -10.82, 0.73, 15.05], ["Si", -10.77, 3.42, 14.98], ["Si", -9.57, 1.37, 17.15], ["Si", -9.57, 6.88, 17.14], ["Si", -8.37, 4.82, 15.01], ["Si", -8.36, 7.52, 15.01], ["Si", -7.18, 5.47, 17.14], ["Si", -7.18, 10.99, 17.15], ["Si", -5.98, 8.93, 15.01], ["Si", -10.76, -0.69, 19.31], ["Si", -9.57, 5.46, 4.3], ["Si", -14.37, -1.34, 8.52], ["Si", -8.38, 0.72, 19.3], ["Si", -13.19, -0.7, 6.39], ["Si", -11.98, -2.7, 8.56], ["Si", -11.98, 2.77, 8.55], ["Si", -10.78, 0.72, 6.42], ["Si", -10.78, 3.41, 6.42], ["Si", -9.61, 1.33, 8.58], ["Si", -9.54, 6.85, 8.58], ["Ti", -1.19, -6.08, 10.7], ["Ti", -2.4, -8.17, 8.55], ["Ti", -1.2, 2.07, 10.77], ["Ti", -2.39, 0.0, 8.61], ["Ti", -3.58, -6.15, 14.97], ["Ti", 0.01, 4.17, 8.57], ["Ti", -1.19, -2.04, 14.99], ["Ti", -2.39, -4.08, 12.83], ["Ti", -3.58, -2.05, 2.13], ["Ti", 0.02, 0.01, 12.86], ["Ti", -6.02, -10.28, 6.42], ["Ti", 2.4, 4.11, 12.85], ["Ti", -3.58, -6.09, 6.42], ["Ti", -4.83, -8.18, 4.2], ["Ti", -1.17, -2.06, 6.42], ["Ti", -2.39, -4.11, 4.28], ["Ti", 1.19, 2.05, 6.4], ["Ti", 0.0, -0.01, 4.29], ["Ti", -3.55, 6.15, 10.69], ["Ti", -4.72, 4.09, 8.63], ["Ti", -5.98, -2.08, 14.98], ["Ti", -7.17, -4.13, 12.83], ["Ti", -3.55, 2.08, 14.93], ["Ti", -4.74, 0.03, 12.82], ["Ti", -1.18, 6.17, 14.97], ["Ti", -2.38, 4.12, 12.85], ["Ti", -8.33, -6.18, 6.47], ["Ti", -4.77, -4.15, 17.11], ["Ti", -6.01, -2.06, 6.39], ["Ti", -7.11, -4.09, 4.27], ["Ti", -3.55, 2.1, 6.42], ["Ti", -4.81, 0.01, 4.21], ["Ti", -5.96, -6.16, 10.7], ["Ti", -7.17, -8.21, 8.56], ["Ti", -3.57, -2.03, 10.7], ["Ti", -4.77, -4.11, 8.56], ["Ti", -10.73, -2.01, 15.0], ["Ti", -12.01, -4.04, 12.84], ["Ti", -8.38, 2.07, 15.01], ["Ti", -9.61, 0.06, 12.97], ["Ti", -5.97, 6.16, 15.02], ["Ti", -7.17, 4.11, 12.89], ["Ti", -8.36, -2.04, 19.27], ["Ti", -4.76, 8.26, 12.9], ["Ti", -10.8, -2.03, 6.44], ["Ti", -7.23, 0.03, 17.15], ["Ti", -8.42, 2.02, 6.42], ["Ti", -4.78, 4.19, 17.12], ["Ti", -5.97, 6.16, 6.36], ["Ti", -7.2, 4.14, 4.22], ["Ti", -8.33, -2.12, 10.63], ["Ti", -9.53, -4.13, 8.52], ["Ti", -5.94, 2.07, 10.72], ["Ti", -7.17, -0.01, 8.48], ["Ti", 1.21, -2.04, 10.72], ["Ti", 0.0, -4.1, 8.57], ["Ti", -8.36, 10.28, 15.01], ["Ti", -9.54, 8.2, 12.87], ["Ti", -10.79, 2.07, 19.27], ["Ti", -11.95, 0.03, 17.21], ["Ti", -13.18, 2.06, 6.42], ["Ti", -9.58, 4.13, 17.12], ["Ti", -10.77, 6.17, 6.43], ["Ti", -7.18, 8.23, 17.15], ["Ti", -13.2, -2.06, 10.68], ["Ti", -14.37, -4.09, 8.58], ["Ti", -10.8, 2.14, 10.71], ["Ti", -12.01, 0.03, 8.5], ["Ti", -8.43, 6.17, 10.78], ["Ti", -9.62, 4.09, 8.57]]}, "run_times": ["relaxations with the learned potential PET-MAD, and not DFT, 4 runs (210 atoms): 18 to 32 s each on 4 vCPUs (Intel Xeon).", "PBEsol relaxation, in VASP, 4 runs (210 atoms): 601 to 1,685 s each on 32 vCPUs (AMD EPYC, Intel Xeon).", "r²SCAN single point with optical matrix elements, in VASP, 6 runs (210 atoms): 1,907 to 2,893 s each on 32 vCPUs (AMD EPYC, Intel Xeon).", "PBEsol single point with optical matrix elements, in VASP, 6 runs (210 atoms): 1,251 to 2,320 s each on 32 vCPUs (AMD EPYC).", "LDA single point with optical matrix elements, in VASP, 6 runs (210 atoms): 875 to 2,663 s each on 32 vCPUs (AMD EPYC, Intel Xeon)."]}